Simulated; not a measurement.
{"formula": "W2Ir3Ga", "space_group": "P4/mmm", "property": "relaxed structure and formation energy", "method": {"name": "r²SCAN", "program": "our DFT code", "known_error": "On alloys and other crystals with few anions or none in our tests, it missed measured formation enthalpies by 0.05 eV per atom and volumes by 1.5% on average. Its competing phases and elements may have used any of our builds. Put on one zero, their energies agreed within 0.13 meV per atom in nine of ten, but about one magnetic run in fifty ended in another state."}, "notes": ["A learned potential took the relaxation's first steps, and DFT finished it. No distortion of lower symmetry was looked for, except any that an order of spins or orbitals brings, so the crystal may be unstable against one.", "The values with spin–orbit coupling rest on a further run, with no atom moved. All the others leave it out. In our tests on six compounds, our DFT code and VASP differed by 0.01 eV per atom on average in the coupling's effect on the formation energy.", "The hull is built from a list of measured and predicted phases of these elements, in the same method. Most of those were relaxed by a learned potential and then loosely by DFT, which in a few left the potential's cell as it was.", "In our tests the cohesive energies of 22 transition metals missed by 0.4 eV per atom on average, and a compound carries its elements' errors in proportion.", "The states at the Fermi level are averaged over about 0.1 eV.", "A label such as Ir1 counts that element's sites, in the structure's order.", "The formation energy is relative to bcc W, fcc Ir and α-Ga.", "Our list of phases has no other structure of this formula, so none was compared."], "structure": {"cell": {"a": 2.801, "c": 11.108}, "sites": [["W", "2g", 0, 0, 0.1739], ["Ir", "1c", 0.5, 0.5, 0], ["Ir", "2h", 0.5, 0.5, 0.3431], ["Ga", "1b", 0, 0, 0.5]], "relaxed_in": "r²SCAN", "before_relaxation": {"source": "a calculated one from the Alexandria database", "space_group": "P4/mmm", "cell": {"a": 2.812, "c": 11.334}, "sites": [["W", "2g", 0, 0, 0.1726], ["Ir", "1c", 0.5, 0.5, 0], ["Ir", "2h", 0.5, 0.5, 0.3394], ["Ga", "1b", 0, 0, 0.5]]}}, "values": {"formation_energy_eV_per_atom": -0.36, "energy_above_hull_meV_per_atom": 12, "cohesive_energy_eV_per_atom": 7.05, "band_gap_eV": 0.0, "states_at_fermi_level_per_eV_per_atom": 0.31, "unenhanced_sommerfeld_coefficient_mJ_per_K2_per_mol_of_atoms": 0.72, "density_g_per_cm3": 19.33, "volume_Å3_per_atom": 14.52, "magnetic_order": "none", "formation_energy_with_spin_orbit_eV_per_atom": -0.339, "band_gap_with_spin_orbit_eV": 0.0, "states_at_fermi_level_with_spin_orbit_per_eV_per_atom": 0.32, "dimensions_of_bonding": 3, "is_polar": false, "nearest_neighbours_Å": {"Ir–Ga": 2.64, "W–Ir": 2.73}, "neighbours": {"W": "8 Ir (4 at 2.73 and 4 at 2.77 Å) and 4 W at 2.80 Å [cuboctahedron]", "Ir1": "8 W at 2.77 Å and 4 Ir at 2.80 Å [cuboctahedron]", "Ir2": "4 Ga at 2.64 Å, 4 W at 2.73 Å and 4 Ir at 2.80 Å [cuboctahedron]", "Ga": "8 Ir at 2.64 Å and 4 Ga at 2.80 Å [cuboctahedron]"}, "shortest_distances_of_other_pairs_Å": {"W–Ga": 3.62}, "lowest_mixture_of_other_formulas": [{"formula": "WIr", "space_group": "Pmma", "share_of_atoms": 0.533, "formation_energy_eV_per_atom": -0.301, "structure_is_from": "the Materials Project"}, {"formula": "Ir3Ga5", "space_group": "P-4n2", "share_of_atoms": 0.267, "formation_energy_eV_per_atom": -0.517, "structure_is_from": "the Materials Project"}, {"formula": "WIr2", "space_group": "Pnma", "share_of_atoms": 0.2, "formation_energy_eV_per_atom": -0.367, "structure_is_from": "Alexandria"}], "energy_above_that_mixture_meV_per_atom": 12}, "notes_on_the_results": {"notes": ["No lower state came from starting with parallel spins."]}, "run_times": {"relaxation_and_ground_state": ["The learned potential PET-MAD, first guess at the structure, which DFT may not use (6 atoms): 12 s on 4 vCPUs (AMD EPYC).", "Our DFT code, r²SCAN single point, 5 runs (6 atoms): from 8 s (392 k-points, light settings) to 13 s (972 k-points) on 4 vCPUs (AMD EPYC), summing to 54 s.", "Our DFT code, r²SCAN relaxation (6 atoms, 484 k-points, 6 steps): 14 s on 4 vCPUs (AMD EPYC).", "Our DFT code, r²SCAN relaxation (6 atoms, 972 k-points, 5 steps): 10 s on 16 vCPUs (AMD EPYC).", "Our DFT code, r²SCAN single point with band energies (6 atoms, 512 k-points, bands at 241 k-points): 13 s on 4 vCPUs (AMD EPYC).", "Our DFT code, r²SCAN single point with density of states (6 atoms, 200 k-points, 1,600-point k-mesh for the density of states): 11 s on 4 vCPUs (AMD EPYC).", "Our DFT code, r²SCAN+SOC single point with density of states (6 atoms, 200 k-points, 1,600-point k-mesh for the density of states): 13 s on 16 vCPUs (AMD EPYC).", "Together these used 13 vCPU-minutes."]}}